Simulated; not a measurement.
{"formula": "Ba3Ge4P6", "space_group": "P2_1/m", "property": "relaxed structure and formation energy", "method": {"name": "r²SCAN+rVV10", "program": "dft", "known_error": "On compounds with a large volume per atom in our tests, it missed measured formation enthalpies by 0.06 eV per atom and volumes by 1.7% on average. Its competing phases and elements may have used any of our builds. Put on one zero, their energies agreed within 0.13 meV per atom in nine of ten, but about one magnetic run in fifty ended in another state."}, "notes": ["A learned potential took the relaxation's first steps, and DFT finished it. No distortion of lower symmetry was looked for, except any that an order of spins or orbitals brings, so the crystal may be unstable against one.", "The hull is built from a list of measured and predicted phases of these elements, in the same method. Most of those were relaxed by a learned potential and then loosely by DFT, which in a few left the potential's cell as it was.", "A label such as Ba1 counts that element's sites, in the structure's order.", "The formation energy is relative to bcc Ba, diamond Ge and black P (measured enthalpies usually start from red P or else from white P, which lies higher).", "Our list of phases has no other structure of this formula, so none was compared."], "caution": "Some of these results are doubtful; see the notes after them.", "values": {"formation_energy_eV_per_atom": -0.714, "energy_above_hull_meV_per_atom": 13, "cohesive_energy_eV_per_atom": 4.11, "band_gap_eV": 0.71, "gap_is_direct": true, "least_direct_gap_eV": 0.71, "density_g_per_cm3": 4.51, "volume_Å3_per_atom": 25.18, "magnetic_order": "none", "dimensions_of_bonding": 3, "is_polar": false, "nearest_neighbours_Å": {"Ge–P": 2.31, "Ba–P": 3.15}, "neighbours": {"Ba1": "8 P (4 at 3.31, 2 at 3.44 and 2 at 3.45 Å) [BaP₈ cube]", "Ba2 and Ba3": "8 P (6 at 3.15 to 3.33 and 2 at 3.74 to 3.76 Å)", "Ge1 and Ge2": "4 P at 2.33 to 2.39 Å [GeP₄ tetrahedron]", "Ge3": "2 P at 2.31 Å and 2 Ge at 2.43 and 2.58 Å", "P1 and P2": "2 Ge at 2.35 to 2.39 Å (107 to 111° apart) and 4 Ba (2 at 3.15 to 3.28 and 2 at 3.74 to 3.76 Å)", "P3 and P4": "2 Ge at 2.31 to 2.33 Å (93° apart) and 4 Ba at 3.29 to 3.45 Å"}, "shortest_distances_of_other_pairs_Å": {"Ba–Ba": 3.69, "Ba–Ge": 3.82}, "lowest_mixture_of_other_formulas": [{"formula": "BaGe2P2", "space_group": "P4_2mc", "share_of_atoms": 0.769, "formation_energy_eV_per_atom": -0.64, "structure_is_from": "the Materials Project"}, {"formula": "BaP2", "space_group": "P2_1/c", "share_of_atoms": 0.231, "formation_energy_eV_per_atom": -1.016, "structure_is_from": "the Materials Project"}], "energy_above_that_mixture_meV_per_atom": 13}, "structure": {"cell": {"a": 7.689, "b": 7.358, "c": 11.734, "beta": 99.46}, "sites": [["Ba", "2e", 0.0029, 0.25, 0.0135], ["Ba", "2e", 0.4131, 0.25, 0.6491], ["Ba", "2e", 0.9072, 0.25, 0.6364], ["Ge", "2e", 0.3203, 0.25, 0.301], ["Ge", "2e", 0.8303, 0.25, 0.3018], ["Ge", "4f", 0.4763, 0.5745, 0.9063], ["P", "2e", 0.1068, 0.25, 0.4228], ["P", "2e", 0.6035, 0.25, 0.4187], ["P", "4f", 0.197, 0.007, 0.816], ["P", "4f", 0.2888, 0.5067, 0.1832]], "relaxed_in": "r²SCAN+rVV10", "before_relaxation": {"source": "a guess, made by putting other elements into another crystal's structure, and relaxing or resizing it with learned potentials", "space_group": "P2_1/m", "cell": {"a": 7.732, "b": 7.446, "c": 11.737, "beta": 99.53}, "sites": [["Ba", "2e", 0.0025, 0.25, 0.0098], ["Ba", "2e", 0.4139, 0.25, 0.6505], ["Ba", "2e", 0.9075, 0.25, 0.6373], ["Ge", "2e", 0.3211, 0.25, 0.3018], ["Ge", "2e", 0.8306, 0.25, 0.3021], ["Ge", "4f", 0.4766, 0.5772, 0.907], ["P", "2e", 0.1068, 0.25, 0.4221], ["P", "2e", 0.6042, 0.25, 0.4178], ["P", "4f", 0.1976, 0.0034, 0.8158], ["P", "4f", 0.2897, 0.5029, 0.1838]]}}, "notes_on_the_results": {"notes": ["Through its 8 P, Ba1 shares faces with 3 Ba, edges with 4 Ba and 2 Ge, and corners with 4 Ba and 12 Ge. Through its 8 P, Ba2 shares faces with 2 Ba, edges with 6 Ba and 7 Ge, and corners with 6 Ba and 2 Ge. Through its 8 P, Ba3 shares faces with 3 Ba, edges with 6 Ba and 5 Ge, and corners with 2 Ba and 6 Ge. Through their 4 P, Ge1 and Ge2 each share edges with 6 Ba, and corners with 4 Ba and 4 Ge (Ge–P–Ge 93 to 111°). Through its 2 P, Ge3 shares an edge with 1 Ba, and corners with 6 Ba and 2 Ge (Ge–P–Ge 93°).", "The relaxed crystal is itself among the listed phases, one built by analogy with a form of Ba₃Si₄P₆.", "No moments survive from a start with parallel spins.", "The band gap is direct, at the zone-boundary point k = (0, 0, 0.5). Here k is in the reciprocal axes of the conventional cell.", "At its size, the gap in r²SCAN+rVV10 is typically 20 to 40% too narrow, by our tests, and can be under half the real one."]}, "run_times": {"relaxation_and_ground_state": ["The learned potential PET-MAD, first guess at the structure, which DFT may not use (26 atoms): 11 s on 4 vCPUs (Intel Xeon).", "r²SCAN+rVV10 single point, 2 runs (26 atoms): 13 s (60 k-points) and 16 s (18 k-points, spin-polarised) on 16 vCPUs (AMD EPYC).", "r²SCAN+rVV10 relaxation (26 atoms, 36 k-points, 6 steps): 21 s on 16 vCPUs (AMD EPYC).", "r²SCAN+rVV10 single point with band energies, 2 runs (26 atoms, 36 k-points): 23 s (bands at 24 k-points) and 31 s (bands at 96 k-points) on 16 vCPUs (AMD EPYC).", "Together these used 28 vCPU-minutes."]}}